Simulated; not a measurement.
{"step": "Al(CH3CH(CH2)CH3)2(Cp)* → Al(CH3CH(CH2)CH3)(Cp)* + CH3CH(CH2)CH3*", "abbreviations": {"CH3CH(CH2)CH3": "isobutyl, C4H9", "Cp": "cyclopentadienyl, C5H5"}, "face": "RhAl(110)", "about": "Part of a network of reactions for the thermal atomic layer deposition of RhAl on itself. The slab was cut from the crystal at rev-vdW-DF2's lattice (a = 2.990 Å), and is 6.4 Å thick, with its lowest 50% of atoms held and Al and Rh outermost. In rev-vdW-DF2 it had the lowest surface energy of 8 endings of 5 low-index faces that aren't polar, each in its smallest cell, at chemical potentials midway between those of the film's equilibria with its two neighbouring solids. In rev-vdW-DF2's tests of this slab with Cl, CO and an adatom, a finer k-mesh than the energies' moved an energy of adsorption by up to 0.04 eV (2.3%), a wider cell (where the site was the same) by 0.009 eV (0.5%), and more held layers by 0.06 eV (3.7%), where the percentages are of those energies' mean size.", "method": "Plane-wave PAW DFT in our DFT code. rev-vdW-DF2 made the structures and vibrations, from starts that learned potentials proposed, and r²SCAN+rVV10, optB88-vdW and RPBE are single points on those structures. optB88-vdW is close kin to rev-vdW-DF2, so their agreement shows little, and RPBE has no dispersion, so it binds large fragments too weakly. A star marks what is adsorbed. Each fragment is alone in its cell on a clean face, where a film that grows is crowded and rough. Energies are electronic, with no zero-point energy unless they say so. The slab is Al56Rh56, with its lowest 56 atoms held, in a cell of 1.77 nm² by 25 Å, with a dipole correction. Its k-mesh is 2×2 shifted for structures and 2×2 shifted for energies, which are extrapolated from a Gaussian smearing of 0.2 eV. Each energy had a search for lower electronic states. rev-vdW-DF2's also tested for a magnet, and the other methods have spin only where it found one. Wavenumbers are with the slab held still, so by the reduced mass the stretch of a bond to one of its atoms is too low, by up to about half where that atom is much the lighter. Reactants and products are each at their lowest found, and apart, from runs that aren't among those timed here. Free molecules and solids were relaxed in rev-vdW-DF2 too, in cells and meshes of their own, and each method has one cutoff for them and the slab. Atoms count as bonded within 1.22 times the sum of their covalent radii plus 0.1 Å, and hollows of different stacking aren't told apart.", "search": "The learned potential PET-MAD began 18 scans and 40 guesses with the bonds half made, and refined the lowest, which it also tried at 24 other places. Another learned potential climbed from 32 copies of the lowest tops. DFT tried 3 of the lowest paths, and a lower one may exist. Moves between sites and conformers are taken to be faster than the step. One calculator jumped between all these structures, which is the likely cause of any warning on its trajectory's energy.", "known_errors": ["Against 15 barriers of small molecules on Ru, Rh, Ir and NiAl, derived from measurements (three are those of functionals that match molecular beams, one of them RPBE), the mean absolute error was 0.41 eV (46% of the mean size) in rev-vdW-DF2, 0.50 (55%) in r²SCAN+rVV10, 0.35 (39%) in optB88-vdW and 0.16 (18%) in RPBE. On average rev-vdW-DF2 put the 7 from the gas 0.56 eV (77%) too low, the 5 splittings on the surface 0.29 eV (31%) too low and the 3 recombinations 0.28 eV (22%) too high. In rev-vdW-DF2, 29 differences between them of over 0.2 eV (0.87 on average) were 58% off, and 86% had the right sign. So rev-vdW-DF2 missed our pass mark (0.2 eV and 25%, with differences under 50% off and 85% right in sign). RPBE met it. Trends between faces are barely tested. No measured case had a halogen, a precursor or a large ligand, or was on Mo or a silicide.", "In all 26 whole reactions that were checked against tabulated enthalpies (of metal halides, carbonyls and RuO₄), all four methods put the way from the gaseous precursor to the film too far uphill, by a mean 1.6 to 1.9 eV a molecule (47% to 57% of the mean size). Their spread doesn't show this error, and how it's shared among the steps is unknown.", "A random 162 steps were searched again on PET-MAD alone, about three times as hard and from another seed. In rev-vdW-DF2 its top was over 0.1 eV lower (about 14% of a typical barrier) in 24, and that much higher in 11. Only 10 of the lower ones were converged saddles that lead to the products, and those were at most 0.5 eV lower.", "As a test of the program alone, VASP made r²SCAN+rVV10 single points on the same structures for 1099 steps of smaller fragments without spin. Its barriers differed from our DFT code's by a mean 0.004 eV (0.6% of their mean size), and by at most 0.03."], "outcome": "The top is a saddle that was converged on DFT's forces, with a negative curvature along its mode. DFT relaxations from its two sides gave the structures before and after it. Those could stop at 0.05 eV/Å, so either may be a shelf and no true minimum.", "top_above_the_reactants_eV": {"r²SCAN+rVV10": 0.34, "optB88-vdW": 0.54, "RPBE": 0.34}, "top_above_the_free_molecule_eV": {"rev-vdW-DF2": -2.19, "r²SCAN+rVV10": -2.61, "optB88-vdW": -1.93, "RPBE": 0.25, "range": "2.86 eV, 164% of their mean size (0.68 eV without RPBE)", "signs": "differ, but only by RPBE's"}, "reaction_energy_eV": {"rev-vdW-DF2": -0.27, "r²SCAN+rVV10": -0.33, "optB88-vdW": -0.16, "RPBE": -0.48, "range": "0.32 eV, 103% of their mean size (0.17 eV without RPBE)", "signs": "agree"}, "rates": {"about": "By transition-state theory, at kT/h over the highest in free energy of the top and the two sides, with no tunnelling, diffusion or count of equivalent paths. Where two fragments meet, a constant is per site, and is to be multiplied by both coverages. The adsorbate's atoms vibrate harmonically on a rigid slab, with imaginary modes and those under 50 cm⁻¹ raised to that, which understates the entropy of what is loosely bound.", "°C": [200, 300, 400], "forward": {"rev-vdW-DF2_zero_point_change_to_the_top_eV": 0.03, "rev-vdW-DF2_prefactor_over_the_top_at_300_°C_per_s": "1.0e+12", "log10_rate_constant_per_s": {"rev-vdW-DF2": [7.6, 8.3, 8.9], "r²SCAN+rVV10": [8.1, 8.8, 9.3], "optB88-vdW": [6.0, 7.0, 7.8], "RPBE": [8.1, 8.8, 9.3], "range": [2.1, 1.8, 1.5], "range_without_RPBE": [2.1, 1.8, 1.5]}}, "backward": {"rev-vdW-DF2_zero_point_change_to_the_top_eV": -0.01, "rev-vdW-DF2_prefactor_over_the_top_at_300_°C_per_s": "1.1e+12", "log10_rate_constant_per_s": {"rev-vdW-DF2": [5.1, 6.3, 7.2], "r²SCAN+rVV10": [5.1, 6.3, 7.2], "optB88-vdW": [4.7, 6.0, 6.9], "RPBE": [3.5, 5.0, 6.0], "range": [1.6, 1.3, 1.2], "range_without_RPBE": [0.4, 0.3, 0.3]}}, "from_the_gas": {"about": "Of an ideal gas that is trapped at every collision, and then either leaves or takes this step, on 15 sites a nm².", "collisions_per_site_and_s_at_10_Pa": [5600.0, 5100.0, 4700.0], "log10_chance_per_collision": {"rev-vdW-DF2": [0.0, 0.0, 0.0], "r²SCAN+rVV10": [0.0, 0.0, 0.0], "optB88-vdW": [0.0, 0.0, 0.0], "RPBE": [-10.9, -10.5, -10.1], "range": [10.9, 10.5, 10.1], "range_without_RPBE": [0.0, 0.0, 0.0]}}}, "in_rev-vdW-DF2": {"apart": {"Al(CH3CH(CH2)CH3)2(Cp)*": "Al to 1 Al and 1 Rh; C to 1 Al; C to 1 Rh (×4)", "Al(CH3CH(CH2)CH3)(Cp)*": "Al to 2 Al and 2 Rh; C to 1 Rh (×4); C to 1 Al", "CH3CH(CH2)CH3*": "C to 1 Rh"}, "along_the_path": {"before": {"eV_against_the_top_on_the_structures_mesh": -0.23, "parting_Al1–C15_Å": 2.33, "bonded": "Al to 1 Al and 2 Rh; C to 1 Rh (×5); C to 1 Al"}, "top": {"eV_against_the_top_on_the_structures_mesh": 0.0, "parting_Al1–C15_Å": 3.42, "bonded": "Al to 1 Al and 2 Rh; C to 2 Rh; H to 1 Rh; C to 1 Rh (×4); C to 1 Al"}, "after": {"eV_against_the_top_on_the_structures_mesh": -0.27, "parting_Al1–C15_Å": 4.1, "bonded": "Al to 2 Al and 2 Rh; C to 1 Al and 1 Rh; C to 1 Rh (×4); C to 1 Al"}}, "at_the_top": {"bonds_to_the_slab_Å": {"Al1–Rh(s)": [2.43, 2.7], "Al1–Al(s)": [2.6], "C15–Rh(s)": [2.33, 2.54], "H16–Rh(s)": [1.99], "C28–Rh(s)": [2.24], "C30–Rh(s)": [2.26], "C32–Rh(s)": [2.24], "C34–Al(s)": [2.3], "C36–Rh(s)": [2.25]}, "own_bonds_Å": {"Al1–C2": 2.0, "C2–C5": 1.54, "C5–C7": 1.53, "C5–C11": 1.53, "C15–H16": 1.14, "C15–C18": 1.55, "C18–C20": 1.52, "C18–C24": 1.53, "C28–C30": 1.49, "C30–C32": 1.43, "Al1–C34": 2.21, "C32–C34": 1.51, "C28–C36": 1.43, "C34–C36": 1.51}, "bader_charge_e": -0.15, "bader_charges_e": {"Al1": 1.93, "C2": -0.68, "C5": 0.09, "C7": 0.02, "C11": 0.02, "C15": -0.31, "C18": 0.05, "C20": 0.02, "C24": 0.02, "C28": -0.14, "C30": -0.15, "C32": -0.13, "C34": -0.7, "C36": -0.13}, "work_function_eV": {"clean": 5.02, "with_it": 4.19}, "d_band_centre_of_the_bonded_atoms_when_clean_eV": -1.62, "largest_move_of_a_slab_atom_Å": 0.28, "wavenumbers_cm-1": "20i 38 52 57 79 88 96 122 133 135 143 150 160 192 216 225 226 231 237 259 279 288 333 342 356 368 372 408 486 503 526 542 553 568 627 746 750 789 794 803 804 858 893 895 909 912 912 938 943 946 949 954 963 972 1007 1023 1034 1039 1070 1133 1148 1158 1162 1165 1172 1193 1221 1268 1282 1295 1316 1323 1336 1344 1349 1353 1362 1367 1368 1392 1424 1427 1431 1440 1442 1447 1450 1456 2455 2683 2874 2885 2899 2914 2918 2922 2927 2938 2965 2981 2986 2989 2998 2999 3001 3005 3022 3063 3069 3079 3087", "structure_Å": "Al1 0.00 0.00 1.92; C2 -0.07 -1.05 3.62; H3 -0.80 -1.83 3.32; H4 0.89 -1.59 3.67; C5 -0.45 -0.54 5.02; H6 -0.33 -1.39 5.72; C7 0.47 0.57 5.54; H8 1.51 0.24 5.61; H9 0.45 1.46 4.88; H10 0.16 0.90 6.54; C11 -1.92 -0.13 5.11; H12 -2.21 0.07 6.16; H13 -2.13 0.80 4.55; H14 -2.58 -0.91 4.72; C15 3.20 1.21 1.90; H16 3.73 2.23 1.82; H17 2.37 1.51 2.57; C18 4.17 0.31 2.70; H19 4.95 -0.12 2.02; C20 3.51 -0.88 3.38; H21 4.26 -1.50 3.89; H22 2.77 -0.54 4.12; H23 2.99 -1.52 2.65; C24 4.95 1.16 3.72; H25 4.26 1.62 4.44; H26 5.66 0.54 4.28; H27 5.51 1.96 3.22; C28 -1.66 4.25 2.00; H29 -1.65 5.26 2.42; C30 -2.89 3.42 2.00; H31 -3.83 3.80 2.41; C32 -2.50 2.04 2.06; H33 -3.16 1.29 2.50; C34 -1.01 1.94 2.23; H35 -0.78 1.66 3.28; C36 -0.53 3.37 2.04; H37 0.42 3.68 2.48; Al(s) -0.70 1.58 -0.02; Rh(s) 1.83 0.73 0.08; Rh(s) -0.68 -1.00 -0.18; Rh(s) 4.10 2.45 -0.12; Rh(s) -0.75 4.18 -0.05; Rh(s) -3.14 2.50 -0.04"}}, "notes": ["Whatever has over nine atoms other than H is in a wider cell than the rest. Each energy is taken against its own cell's clean slab.", "No barrier was sought between the gas and its adsorbed state."], "doubts": ["Some of these results are doubtful; see the notes after them."], "notes_on_the_results": {"doubts": ["Al(CH3CH(CH2)CH3)2(Cp)* has a ring that lies on the slab, and holds its Al by only one carbon, so it's well on the way to splitting.", "Al(CH3CH(CH2)CH3)(Cp)* has a ring that lies on the slab, and holds its Al by only one carbon, so it's well on the way to splitting."]}, "run_times": ["a search for a fragment's poses with the learned potential PET-MAD (149 atoms): 1,709 s on 16 vCPUs (Intel Xeon).", "a search for a step's saddles with the learned potential PET-MAD (149 atoms): 1,913 s on 16 vCPUs (AMD EPYC).", "rev-vdW-DF2 search for a saddle and its ends in our DFT code, with the learned potential PET-MAD choosing the steps, 2 runs (149 atoms): 715 to 1,947 s each on 16 vCPUs (AMD EPYC).", "rev-vdW-DF2 relaxation of a slab in our DFT code (112 atoms): 67 s on 16 vCPUs (AMD EPYC).", "rev-vdW-DF2 single point on a slab in our DFT code, with a search for lower electronic states, 3 runs (112 to 149 atoms): 44 to 496 s each on 16 vCPUs (AMD EPYC, Intel Xeon).", "r²SCAN+rVV10 single point on a slab in our DFT code, with a search for lower electronic states, 2 runs (112 to 149 atoms): 207 to 425 s each on 16 vCPUs (AMD EPYC, Intel Xeon).", "optB88-vdW single point on a slab in our DFT code, with a search for lower electronic states, 2 runs (112 to 149 atoms): 53 to 58 s each on 16 vCPUs (AMD EPYC).", "RPBE single point on a slab in our DFT code, with a search for lower electronic states, 2 runs (112 to 149 atoms): 43 to 45 s each on 16 vCPUs (AMD EPYC).", "searches for saddles and their ends with a learned potential, and not DFT (149 atoms): 52 s on one shared H100.", "rev-vdW-DF2 force constants of an adsorbate by finite differences in our DFT code, 7 runs (149 atoms): 757 to 1,541 s each on 16 vCPUs (AMD EPYC)."]}